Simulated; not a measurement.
{"film": "amorphous Ga–Zn oxide (Ga:Zn = 1:2)", "defect": "one added H", "series": "Added H atoms in amorphous Ga–Zn oxide (Ga:Zn = 1:2), from site to site", "method": "Plane-wave PAW DFT in our DFT code, at the one k-point (¼, ¼, ¼) and at the film's own fixed lattice. r²SCAN found the structures, with the middle of a smooth cutoff at 330 eV in the searches and then at 540 eV. HSE06, DD-PBE0 and HISS are single points at those structures, at 510 eV. DD-PBE0 has 1/ε∞ = 0.302 of exact exchange, by the film's calculated ε∞, and HISS is a double range-separated hybrid. An even number of electrons was relaxed without spin, and then tested for a lower magnetic state in r²SCAN, but in the hybrids only at saddles with a narrow gap. \"HSE06, relaxed\" is no single point, but has each structure converged again in HSE06. At each charge DFT relaxed starting structures about the site, and for a full shell that stayed there a learned potential proposed more. The lowest form at the site was taken, which needn't be the lowest in the cell. Where hops were searched, it then settled, step by step, into any lower minimum that it reaches with its electrons kept, either over less than 0.2 eV or, if that minimum is no hop away, by a way no higher than its lowest hop. Values are for the settled form unless they say otherwise. H was searched throughout one sphere, of radius 3.5 Å about an O, so its forms lie at different places. At +1 it's a hydroxyl. At −1 it was searched as H⁻ on metal, and separately as a hydroxyl beside two electrons that metals trap within 4.2 Å of the H, and a level takes the lower of those in each method unless it says otherwise. That second search mostly began by drawing two metals together as the O between them made way. It had no learned potential, hops or settling, so how fast its form arises is unknown, and charge 0 wasn't started from it. A hop moves an O or H by over 1.5 Å to another site, or changes what an H is bonded to. It keeps any trapped electrons at every minimum and saddle on its way, and in r²SCAN has a barrier back of at least 0.15 eV. Its barrier is r²SCAN's highest saddle over the start, with no zero-point energy or correction for images. Where it has several, those within 0.1 eV of that one were tested too, and some lower ones, as where its prefactor is large. Its rate adds the waiting time over any of them that lengthens the wait by a quarter or more in some method. An untested one may still be the slowest. A rate is along that one way, and counts no time in any minimum but the start. A hop's end may fall further. A single hop may be undone, so these aren't the activation energies of diffusion. Climbing-image nudged elastic bands (NEBs) ran towards the likeliest neighbouring minima. A saddle was sought at each hump, and any that converged was relaxed down both sides, until saddles, or NEBs with no hump, joined the two ends, or a few rounds had run. The lowest hops found are given, with each sort of end in turn. Rates are from harmonic transition-state theory with quantum modes and no thermal expansion, times Skodje and Truhlar's tunnelling factor for a parabolic barrier. A prefactor is one saddle's rate divided by exp(−barrier/kT), so it includes the zero-point energy, which the barrier leaves out. Every method's rate has r²SCAN's prefactor, in which any other mode within 15 cm⁻¹ of zero counts as 15. The modes are the whole cell's, at the lower cutoff. Structures and charges are r²SCAN's. In, Ga and Zn count as bonded to O within 2.65, 2.35 and 2.5 Å, and to H within 2.45, 2.2 and 2.25. A bond to O is broken or made if it passes that by 0.15 Å on both sides. Coordinates are in Å from the O, the vacant site, the H or the middle of two H.", "film's_making": "The film is modelled by 7 cubic, periodic and stoichiometric cells of 156 atoms, with no surface and no hydrogen of their own. A learned potential cooled each from a melt, at 30 K/ps from 1,900 to 700 K, at no pressure. Most compositions were cooled more slowly, but those like this one then tend to crystallise. 1 more of this film's cells was dropped for beginning to crystallise. r²SCAN relaxed the cells to zero pressure, though a cube keeps a shear stress of about 1 GPa, and aged them: it put a vacancy (neutral, and +2) or a proton at each O, or a hydride beside each metal atom, relaxed, undid that and relaxed again, and kept any form that was over 0.04 eV lower with no O–O or metal–metal bond. A wider search can still find lower ones. A sputtered or ALD film isn't made so, and its structure may differ.", "known_errors": "At 34 sites r²SCAN's search was repeated with twice the effort and another seed. Of their 50 lowest barriers, 37 stayed within 0.05 eV. The rest moved by a median of 24%, and three several-fold, mostly as the defect began in another form. At the full cutoff and with opposite finite differences, 12 hops' r²SCAN prefactors moved by 0.08 of a decade (root mean square; 20%), but the harmonic approximation itself wasn't tested. Converged again in cells eight times as large, in r²SCAN at the lower cutoff, 61 barriers moved by 0.10 eV (root mean square; 12% of their mean), and most where the defect rearranges the film widely. Nine more had saddles whose filled level lay over r²SCAN's conduction edge or within 0.3 eV of it, and at least four of those ionised. Even with their electrons kept at the defect, the nine fell by 25% on average (17% in HSE06 at those structures), and two by over 75%. At the same structures, 31 r²SCAN barriers differed in VASP by 0.05 eV (root mean square; 6%). Against the RPA at the same structures, 36 barriers of defects with H were on average 12% lower in r²SCAN, and 7 to 8% in HSE06 and DD-PBE0, while HISS's scattered by 12%. For 24 of bare vacancies, the root mean square difference was 5% in HSE06 and DD-PBE0, 10% in r²SCAN and 14% in HISS. ", "lab_check": "We found no measurement of single hops in a film, or of H⁻'s, so only H⁺'s long-range diffusion was tested. For H⁺ in crystalline In₂O₃, HSE06's diffusivity at 450 °C was 6 times the measured one, within our bar of 30 times, but its activation energy was 44% (0.21 eV) too high, which misses our bar of 25%. In amorphous InGaZnO₄, HSE06's diffusivity (a geometric mean of eight cells) was off from four measured ones by a factor of 12 (from the logarithms' root mean square), within the bar of 30, being about 12 times too low at 100 °C and 19 times too high at 400. Its activation energy was 54% (0.44 eV) over the slope through those four, which misses the bar of 25%, and the other methods' were 46 to 68% over. The search was widened after the first comparison, in which HSE06 had a factor of 14 and 61%. The four are from one study, by way of a later paper's figure, of films rich in H whose ratio we took to be 1:1:1, and don't lie on one line: deuterium's slope up to 200 °C is 0.89 eV, and H's from 300 °C is 1.29. In crystalline ZnO, where we set no bar as measured slopes disagree, HSE06's diffusivity at 300 °C was about 85 times two measured ones, which traps may lower. Models of films' anneals and transistors' drift that were built on like calculations have missed their tests against measurements.", "cell": {"atoms": "Ga24 Zn48 O84", "side_Å": 12.62, "film's_density_g/cm³": 5.14}, "site": "cell 7, site 137, an O that was chosen at random, apart from its cell's others", "charges": [{"charge": "+1", "start": {"hydrogen_is": "a hydroxyl", "hydrogen": [{"nearest_O_Å": 0.969, "next_O_Å": 2.41, "between_those_O_Å": 2.77, "nearest_O's_metals": "Zn at 2.01 Å (4 O), Zn at 2.04 Å (4 O), Zn at 2.05 Å (4 O)", "Bader_charge_e": 0.59}]}, "search": "14 relaxations at neighbouring places, 38 NEBs and 43 saddles", "hops": [{"hop": "the proton moves to another O", "saddles_on_the_way": 2, "H_moves_Å": [1.52], "film's_change": {"furthest_move": "Zn by 1.44 Å", "move_over_0.5_Å": "1 Zn and 1 O", "bonds_broken": "1 Ga–O and 1 Zn–O", "bonds_made": "1 Zn–O"}, "saddle": {"its_unstable_mode_moves_most": "H", "hydrogen": [{"nearest_O_Å": 1.172, "next_O_Å": 1.28, "between_those_O_Å": 2.39, "nearest_O's_metals": "Ga at 1.93 Å (4 O), Zn at 1.97 Å (3 O), Zn at 2.10 Å (4 O)", "Bader_charge_e": 0.61}], "atoms_within_3.5_Å_of_the_moving_H_xyz": "H 0.00 0.00 0.00; O -0.96 -0.32 0.59; O 1.04 0.71 -0.19; Zn 0.19 0.97 1.78; Zn -0.48 -2.05 1.37; Zn 0.16 2.24 -1.16; Ga -2.51 0.46 -0.27; O -1.74 1.56 -1.64; Zn 2.13 0.33 -1.97; O -0.45 -2.56 -1.77; Zn 2.98 0.86 0.71; O -1.12 2.33 2.14; O 1.20 -2.37 2.19", "imaginary_wavenumber_cm⁻¹": 769}, "end": {"hydrogen_is": "a hydroxyl", "hydrogen": [{"nearest_O_Å": 0.978, "next_O_Å": 2.22, "between_those_O_Å": 2.74, "nearest_O's_metals": "Ga at 1.98 Å (4 O), Zn at 2.11 Å (4 O), Zn at 2.22 Å (4 O)", "Bader_charge_e": 0.6}]}, "end_over_the_start_eV": {"r²SCAN": 0.22, "HSE06": 0.21, "DD-PBE0": 0.22, "HISS": 0.25, "HSE06, relaxed": 0.21}, "barrier_eV": {"r²SCAN": 0.48, "HSE06": 0.45, "DD-PBE0": 0.47, "HISS": 0.5, "HSE06, relaxed": 0.45}, "barrier's_range_across_methods": {"eV": 0.05, "percent_of_their_mean": 10}, "zero-point_change_eV": -0.13, "rates": {"100 °C": {"prefactor_THz": 3400.0, "log10_of_the_rate_per_second": {"r²SCAN": 9.1, "HSE06": 9.4, "DD-PBE0": 9.2, "HISS": 8.8, "HSE06, relaxed": 9.4}, "range_in_decades": 0.6, "H's_rate_over_D's": 4.3}, "250 °C": {"prefactor_THz": 1100.0, "log10_of_the_rate_per_second": {"r²SCAN": 10.4, "HSE06": 10.7, "DD-PBE0": 10.5, "HISS": 10.2, "HSE06, relaxed": 10.7}, "range_in_decades": 0.4, "H's_rate_over_D's": 2.9}, "400 °C": {"prefactor_THz": 600.0, "log10_of_the_rate_per_second": {"r²SCAN": 11.2, "HSE06": 11.4, "DD-PBE0": 11.3, "HISS": 11.0, "HSE06, relaxed": 11.4}, "range_in_decades": 0.3, "H's_rate_over_D's": 2.3}}}, {"hop": "the proton moves to another O", "saddles_on_the_way": 1, "H_moves_Å": [1.91], "film's_change": {"furthest_move": "Zn by 0.47 Å", "bonds_broken": "1 Zn–O"}, "saddle": {"its_unstable_mode_moves_most": "H", "hydrogen": [{"nearest_O_Å": 1.208, "next_O_Å": 1.28, "between_those_O_Å": 2.42, "nearest_O's_metals": "Ga at 1.94 Å (4 O), Zn at 2.03 Å (4 O), Zn at 2.21 Å (4 O)", "Bader_charge_e": 0.61}], "atoms_within_3.5_Å_of_the_moving_H_xyz": "H 0.00 0.00 0.00; O 1.09 -0.52 0.10; O -0.91 0.82 0.39; Zn 0.78 1.35 1.24; Zn 0.60 -2.03 1.36; Ga 2.44 -0.58 -1.29; Zn -1.74 2.15 -0.79; Zn -2.11 0.91 1.99; O 1.04 2.87 0.11; Zn 0.25 0.62 -3.06; O 2.02 1.01 -2.20; O -0.50 -1.10 -3.09; O -1.06 -2.18 2.50", "imaginary_wavenumber_cm⁻¹": 1142}, "end": {"hydrogen_is": "a hydroxyl", "hydrogen": [{"nearest_O_Å": 0.979, "next_O_Å": 2.12, "between_those_O_Å": 2.79, "nearest_O's_metals": "Ga at 1.98 Å (4 O), Zn at 2.13 Å (4 O), Zn at 2.31 Å (4 O)", "Bader_charge_e": 0.59}]}, "end_over_the_start_eV": {"r²SCAN": 0.62, "HSE06": 0.65, "DD-PBE0": 0.67, "HISS": 0.68, "HSE06, relaxed": 0.65}, "barrier_eV": {"r²SCAN": 0.92, "HSE06": 0.96, "DD-PBE0": 1.0, "HISS": 1.07, "HSE06, relaxed": 0.96}, "barrier's_range_across_methods": {"eV": 0.16, "percent_of_their_mean": 16}, "zero-point_change_eV": -0.13, "rates": {"100 °C": {"prefactor_THz": 1100.0, "log10_of_the_rate_per_second": {"r²SCAN": 2.6, "HSE06": 2.1, "DD-PBE0": 1.5, "HISS": 0.5, "HSE06, relaxed": 2.1}, "range_in_decades": 2.1, "H's_rate_over_D's": 6.0}, "250 °C": {"prefactor_THz": 230.0, "log10_of_the_rate_per_second": {"r²SCAN": 5.5, "HSE06": 5.2, "DD-PBE0": 4.7, "HISS": 4.0, "HSE06, relaxed": 5.1}, "range_in_decades": 1.5, "H's_rate_over_D's": 3.5}, "400 °C": {"prefactor_THz": 110.0, "log10_of_the_rate_per_second": {"r²SCAN": 7.2, "HSE06": 6.9, "DD-PBE0": 6.5, "HISS": 6.0, "HSE06, relaxed": 6.9}, "range_in_decades": 1.2, "H's_rate_over_D's": 2.7}}}, {"hop": "the proton moves to another O", "saddles_on_the_way": 3, "at_the_highest": "H turns on its O", "H_moves_Å": [2.97], "film's_change": {"furthest_move": "Zn by 1.44 Å", "move_over_0.5_Å": "2 Zn and 1 O", "bonds_broken": "1 Ga–O and 2 Zn–O", "bonds_made": "1 Zn–O"}, "saddle": {"its_unstable_mode_moves_most": "H", "hydrogen": [{"nearest_O_Å": 0.96, "next_O_Å": 2.42, "between_those_O_Å": 3.06, "nearest_O's_metals": "Zn at 1.95 Å (4 O), Zn at 1.98 Å (4 O)", "Bader_charge_e": 0.52}], "atoms_within_3.5_Å_of_the_moving_H_xyz": "H 0.00 0.00 0.00; O -0.63 -0.01 -0.73; Zn 2.04 0.41 0.88; Zn 0.50 -0.07 -2.35; O 2.06 -1.26 0.00; Zn -1.53 1.66 -1.16; O 1.59 2.02 -0.01; Zn -1.78 0.30 1.97; O -2.87 -0.76 0.88; Zn 1.29 -2.74 1.12; O 2.46 0.32 -2.30; O -0.50 1.61 -2.94; Zn -2.06 -2.45 1.19; O -0.67 0.01 3.40", "imaginary_wavenumber_cm⁻¹": 194}, "end": {"hydrogen_is": "a hydroxyl", "hydrogen": [{"nearest_O_Å": 0.986, "next_O_Å": 1.78, "between_those_O_Å": 2.59, "nearest_O's_metals": "Ga at 1.89 Å (4 O), Zn at 1.99 Å (4 O), Zn at 2.18 Å (4 O)", "Bader_charge_e": 0.62}]}, "end_over_the_start_eV": {"r²SCAN": 0.5, "HSE06": 0.5, "DD-PBE0": 0.51, "HISS": 0.52, "HSE06, relaxed": 0.5}, "barrier_eV": {"r²SCAN": 0.95, "HSE06": 0.94, "DD-PBE0": 0.93, "HISS": 0.87, "HSE06, relaxed": 0.94}, "barrier's_range_across_methods": {"eV": 0.08, "percent_of_their_mean": 8}, "zero-point_change_eV": -0.01, "rates": {"100 °C": {"prefactor_THz": 62.0, "log10_of_the_rate_per_second": {"r²SCAN": 0.9, "HSE06": 1.0, "DD-PBE0": 1.2, "HISS": 2.0, "HSE06, relaxed": 1.1}, "range_in_decades": 1.0, "H's_rate_over_D's": 1.4}, "250 °C": {"prefactor_THz": 68.0, "log10_of_the_rate_per_second": {"r²SCAN": 4.7, "HSE06": 4.7, "DD-PBE0": 4.8, "HISS": 5.4, "HSE06, relaxed": 4.8}, "range_in_decades": 0.7, "H's_rate_over_D's": 1.3}, "400 °C": {"prefactor_THz": 71.0, "log10_of_the_rate_per_second": {"r²SCAN": 6.7, "HSE06": 6.8, "DD-PBE0": 6.9, "HISS": 7.3, "HSE06, relaxed": 6.8}, "range_in_decades": 0.6, "H's_rate_over_D's": 1.3}}}]}, {"charge": "−1", "start": {"hydrogen_is": "H on metal", "hydrogen": [{"nearest_O_Å": 2.545, "its_metals": "Zn at 1.75 Å (3 O), Zn at 1.79 Å (3 O), Zn at 1.90 Å (4 O)", "Bader_charge_e": -0.47}]}, "search": "22 relaxations at neighbouring places, 16 NEBs and 22 saddles", "ionising": "It can give electrons to the conduction band, as it becomes a hydroxyl. In r²SCAN the lowest such way found has its top 1.45 eV over the start. That is only an upper bound, and has no rate, since the band lies well over its true edge at this k-point.", "hops": [{"hop": "H moves among the metals", "saddles_on_the_way": 2, "H_moves_Å": [3.12], "film's_change": {"furthest_move": "Zn by 1.27 Å", "move_over_0.5_Å": "2 Zn and 1 O", "bonds_made": "2 Zn–O"}, "saddle": {"its_unstable_mode_moves_most": "H", "hydrogen": [{"nearest_O_Å": 2.338, "its_metals": "Zn at 1.62 Å (3 O)", "Bader_charge_e": -0.42}], "atoms_within_3.5_Å_of_the_moving_H_xyz": "H 0.00 0.00 0.00; Zn 1.14 -1.12 -0.29; Zn -1.99 -1.07 -0.03; Zn -1.47 1.69 0.34; Zn 1.29 1.85 -0.53; O -0.78 -1.84 1.21; O -0.50 1.83 -1.44; Zn 0.04 -0.49 2.34; O 1.94 0.26 -1.58; O -0.83 1.21 2.12; O -2.91 0.54 -0.37; O 2.68 -1.22 0.93; O 2.27 1.90 1.15; O 0.81 -2.93 -1.18; Zn 0.51 1.23 -3.08; Ga 2.91 0.33 1.87", "imaginary_wavenumber_cm⁻¹": 249}, "end": {"hydrogen_is": "H on metal", "hydrogen": [{"nearest_O_Å": 2.41, "its_metals": "Zn at 1.75 Å (4 O), Zn at 1.82 Å (4 O), Zn at 1.89 Å (4 O)", "Bader_charge_e": -0.47}]}, "end_over_the_start_eV": {"r²SCAN": 0.7, "HSE06": 0.72, "DD-PBE0": 0.75, "HISS": 0.83, "HSE06, relaxed": 0.72}, "barrier_eV": {"r²SCAN": 0.87, "HSE06": 0.93, "DD-PBE0": 0.96, "HISS": 1.08, "HSE06, relaxed": 0.92}, "barrier's_range_across_methods": {"eV": 0.21, "percent_of_their_mean": 22}, "zero-point_change_eV": -0.07, "rates": {"100 °C": {"prefactor_THz": 130.0, "log10_of_the_rate_per_second": {"r²SCAN": 2.4, "HSE06": 1.6, "DD-PBE0": 1.1, "HISS": -0.4, "HSE06, relaxed": 1.6}, "range_in_decades": 2.8, "H's_rate_over_D's": 1.4}, "250 °C": {"prefactor_THz": 100.0, "log10_of_the_rate_per_second": {"r²SCAN": 5.6, "HSE06": 5.1, "DD-PBE0": 4.7, "HISS": 3.6, "HSE06, relaxed": 5.1}, "range_in_decades": 2.0, "H's_rate_over_D's": 1.3}, "400 °C": {"prefactor_THz": 92.0, "log10_of_the_rate_per_second": {"r²SCAN": 7.4, "HSE06": 7.0, "DD-PBE0": 6.8, "HISS": 5.9, "HSE06, relaxed": 7.0}, "range_in_decades": 1.5, "H's_rate_over_D's": 1.3}}}, {"hop": "from H on metal to a hydroxyl", "saddles_on_the_way": 2, "H_moves_Å": [1.76], "film's_change": {"furthest_move": "Zn by 1.38 Å", "move_over_0.5_Å": "1 Zn and 1 O", "bonds_broken": "2 Zn–O", "bonds_made": "3 Zn–O"}, "saddle": {"its_unstable_mode_moves_most": "H", "hydrogen": [{"nearest_O_Å": 1.385, "next_O_Å": 2.64, "between_those_O_Å": 3.03, "nearest_O's_metals": "Ga at 1.80 Å (4 O), Zn at 1.91 Å (4 O)", "its_metals": "Zn at 1.73 Å (3 O), Zn at 1.83 Å (3 O)", "Bader_charge_e": -0.03}], "atoms_within_3.5_Å_of_the_moving_H_xyz": "H 0.00 0.00 0.00; O -0.97 -0.08 -0.98; Zn 1.12 -1.33 0.01; Zn -0.06 0.40 1.79; Zn -2.42 -0.12 0.27; Ga -0.26 0.84 -2.35; O -1.64 -0.88 1.87; O 1.52 1.32 -1.94; O 0.17 -3.04 -0.01; O -1.19 2.02 1.96; O 2.05 -1.69 -1.69; Zn -0.91 -2.62 1.65; O 2.74 -1.56 1.32", "imaginary_wavenumber_cm⁻¹": 1219}, "end": {"hydrogen_is": "a hydroxyl", "hydrogen": [{"nearest_O_Å": 1.001, "next_O_Å": 2.74, "between_those_O_Å": 3.11, "nearest_O's_metals": "Ga at 1.85 Å (4 O), Zn at 1.98 Å (4 O)", "Bader_charge_e": 0.46}], "trapped_electrons": {"of_the_highest_filled_level": "Zn with 3 O has 17% (and gains 0.52 e), Zn with 3 O has 16% (and gains 0.38 e)", "closest_of_those_metals": "Zn–Zn at 2.63 Å, against 3.64 in the perfect film"}}, "end_over_the_start_eV": {"r²SCAN": 1.03, "HSE06": 1.12, "DD-PBE0": 1.22, "HISS": 1.44, "HSE06, relaxed": 1.11}, "barrier_eV": {"r²SCAN": 1.44, "HSE06": 1.6, "DD-PBE0": 1.7, "HISS": 1.91, "HSE06, relaxed": 1.6}, "barrier's_range_across_methods": {"eV": 0.47, "percent_of_their_mean": 29}, "zero-point_change_eV": -0.12, "rates": {"100 °C": {"prefactor_THz": 1200.0, "log10_of_the_rate_per_second": {"HSE06": -6.5, "DD-PBE0": -7.8, "HISS": -10.8, "HSE06, relaxed": -6.5}, "range_in_decades": 4.3, "H's_rate_over_D's": 3.1}, "250 °C": {"prefactor_THz": 400.0, "log10_of_the_rate_per_second": {"HSE06": -0.8, "DD-PBE0": -1.7, "HISS": -3.8, "HSE06, relaxed": -0.8}, "range_in_decades": 3.1, "H's_rate_over_D's": 2.0}, "400 °C": {"prefactor_THz": 260.0, "log10_of_the_rate_per_second": {"HSE06": 2.5, "DD-PBE0": 1.7, "HISS": 0.1, "HSE06, relaxed": 2.4}, "range_in_decades": 2.4, "H's_rate_over_D's": 1.7}}, "notes": ["At the saddle, in r²SCAN, the highest filled level lies over the conduction edge or within 0.3 eV of it, so in a larger cell the band may take its electrons.", "At the end, in r²SCAN, the highest filled level lies over the conduction edge or within 0.3 eV of it, so in a larger cell the band may take its electrons."]}]}], "note_on_the_runs": "A run of rough relaxations has up to four, with the time of all and the steps of the longest.", "run_times": ["rough r²SCAN relaxations of a search, in our DFT code, 10 runs (157 atoms): 160 to 937 s each on 4 vCPUs (AMD EPYC, Intel Xeon).", "rough r²SCAN bands, with their saddles and descents, in our DFT code, 54 runs (157 atoms): 196 to 5,036 s each on 4 vCPUs (AMD EPYC, Intel Xeon).", "r²SCAN saddle search and single point, in our DFT code, 6 runs (157 atoms): 152 to 582 s each on 8 vCPUs (AMD EPYC, Intel Xeon).", "single points in HSE06, DD-PBE0, HISS, with the search for lower states, in our DFT code, 10 runs (157 atoms): 38 to 94 s each on one H100.", "HSE06 saddle search and single point, in our DFT code, 5 runs (157 atoms): 26 to 34 s each on one H100.", "r²SCAN relaxation and single point, in our DFT code, 5 runs (157 atoms): 163 to 454 s each on 8 vCPUs (AMD EPYC, Intel Xeon).", "HSE06 relaxation and single point, in our DFT code, 5 runs (157 atoms): 22 to 28 s each on one H100.", "the whole cell's rough r²SCAN force constants, by finite differences, in our DFT code, 8 runs (157 atoms): 155 to 197 s each on one H100.", "single points in r²SCAN, HSE06, DD-PBE0, HISS, with the search for lower states, in our DFT code, 2 runs (157 atoms): 44 to 59 s each on one H100."]}